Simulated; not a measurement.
{"formula": "NbVMnNi9", "space_group": "R3m", "property": "relaxed structure and formation energy", "method": {"name": "r²SCAN", "program": "dft", "known_error": "On magnetic metals in our tests, it missed measured formation enthalpies by 0.08 eV per atom and volumes by 2% on average. Its competing phases and elements may have used any of our builds. Put on one zero, their energies agreed within 0.13 meV per atom in nine of ten, but about one magnetic run in fifty ended in another state."}, "notes": ["A learned potential took the relaxation's first steps, and DFT finished it. No distortion of lower symmetry was looked for, except any that an order of spins or orbitals brings, so the crystal may be unstable against one.", "The hull is built from a list of measured and predicted phases of these elements, in the same method. Most of those were relaxed by a learned potential and then loosely by DFT, which in a few left the potential's cell as it was.", "In our tests the cohesive energies of 22 transition metals missed by 0.4 eV per atom on average, and a compound carries its elements' errors in proportion.", "The states at the Fermi level are averaged over about 0.1 eV.", "A label such as Ni1 counts that element's sites, in the structure's order.", "Our list of phases has no other structure of this formula, so none was compared.", "r²SCAN can give a metal moments that are too large, or that the real one lacks, and can choose the wrong order."], "values": {"formation_energy_eV_per_atom": -0.204, "energy_above_hull_meV_per_atom": 32, "cohesive_energy_eV_per_atom": 4.89, "band_gap_eV": 0.0, "states_at_fermi_level_per_eV_per_atom": 0.39, "unenhanced_sommerfeld_coefficient_mJ_per_K2_per_mol_of_atoms": 0.91, "density_g_per_cm3": 8.84, "volume_Å3_per_atom": 11.37, "magnetic_order": "ferromagnetic", "kind_of_order_is_decided_in_this_method": true, "net_moment_μB_per_formula_unit": 5.16, "dimensions_of_bonding": 3, "is_polar": true, "nearest_neighbours_Å": {"Ni–Ni": 2.45, "V–Ni": 2.5, "Mn–Ni": 2.52, "Nb–Ni": 2.53}, "neighbours": {"Nb": "12 Ni (6 at 2.53, 3 at 2.54 and 3 at 2.58 Å) [anticuboctahedron]", "V": "12 Ni (3 at 2.50, 3 at 2.51 and 6 at 2.53 Å) [cuboctahedron]", "Mn": "12 Ni (3 at 2.52, 6 at 2.53 and 3 at 2.59 Å) [anticuboctahedron]", "Ni1": "8 Ni at 2.45 to 2.60 Å, 1 V at 2.51 Å, 2 Mn at 2.53 Å and 1 Nb at 2.54 Å [anticuboctahedron]", "Ni2": "8 Ni (4 at 2.47, 2 at 2.52 and 2 at 2.54 Å), 2 V at 2.53 Å, 1 Nb at 2.58 Å and 1 Mn at 2.59 Å [cuboctahedron]", "Ni3": "8 Ni at 2.46 to 2.60 Å, 1 V at 2.50 Å, 1 Mn at 2.52 Å and 2 Nb at 2.53 Å [anticuboctahedron]"}, "shortest_distances_of_other_pairs_Å": {"Nb–Mn": 3.49, "Nb–V": 3.6, "V–Mn": 3.62}, "lowest_mixture_of_other_formulas": [{"formula": "MnNi3", "space_group": "Pm-3m", "share_of_atoms": 0.333, "formation_energy_eV_per_atom": -0.203, "structure_is_from": "the Materials Project"}, {"formula": "NbNi3", "space_group": "Pmmn", "share_of_atoms": 0.333, "formation_energy_eV_per_atom": -0.281, "structure_is_from": "the Materials Project"}, {"formula": "VNi3", "space_group": "I4/mmm", "share_of_atoms": 0.333, "formation_energy_eV_per_atom": -0.223, "structure_is_from": "the Materials Project"}], "energy_above_that_mixture_meV_per_atom": 32}, "structure": {"cell": {"a": 5.051, "c": 18.533}, "sites": [["Nb", "3a", 0, 0, 0], ["V", "3a", 0, 0, 0.2194], ["Mn", "3a", 0, 0, 0.4369], ["Ni", "9b", 0.1619, 0.8381, 0.7772], ["Ni", "9b", 0.166, 0.834, 0.5524], ["Ni", "9b", 0.1713, 0.8287, 0.3275]], "relaxed_in": "r²SCAN", "before_relaxation": {"source": "a calculated one, made by putting other elements into a structure from the Materials Project or the Crystallography Open Database and relaxing it with the learned potential PET-OMat", "space_group": "R3m", "cell": {"a": 5.081, "c": 18.728}, "sites": [["Nb", "3a", 0, 0, 0], ["V", "3a", 0, 0, 0.218], ["Mn", "3a", 0, 0, 0.4361], ["Ni", "9b", 0.163, 0.837, 0.7769], ["Ni", "9b", 0.1654, 0.8346, 0.5513], ["Ni", "9b", 0.1697, 0.8303, 0.3272]]}}, "notes_on_the_results": {"notes": ["The formation energy is relative to bcc Nb, bcc V, antiferromagnetic δ-Mn (lower in r²SCAN than its usual form) and ferromagnetic fcc Ni."]}, "run_times": {"relaxation_and_ground_state": ["The learned potential PET-OMat, first guess at the structure, which DFT may not use (12 atoms): 8 s on 4 vCPUs (Intel Xeon).", "r²SCAN single point, 3 runs (12 atoms, spin-polarised): from 25 s (108 k-points) to 39 s (400 k-points, light settings) on 4 vCPUs (AMD EPYC), summing to 97 s.", "r²SCAN single point, 8 runs (spin-polarised): from 10 s (12 atoms, 8×8×8 k-mesh, light settings) to 2.5 min (48 atoms, 128 k-points, light settings) on 16 vCPUs (AMD EPYC), summing to 6.7 min.", "r²SCAN relaxation (12 atoms, 320 k-points, spin-polarised, 6 steps): 30 s on 16 vCPUs (AMD EPYC).", "r²SCAN single point with band energies (12 atoms, 800 k-points, bands at 168 k-points, spin-polarised): 52 s on 16 vCPUs (AMD EPYC).", "Together these used 2.3 vCPU-hours."]}}